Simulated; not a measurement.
{"formula": "NaBa4Bi3O12", "space_group": "Im-3m", "property": "phonon spectrum", "method": {"name": "harmonic phonons by finite displacements in r²SCAN", "program": "Our DFT code for the forces and phonopy 4.13 for the interpolation, with our own scripts for the force constants and sums", "known_error": "In our tests of r²SCAN, 11 of 136 crystals with a measured structure had an imaginary mode, and in 7 crystals whose lowest mode was at 20i to 73i cm⁻¹, VASP's lay within 9 cm⁻¹ of it."}, "notes": ["The force constants are from frozen waves at 3 distinct wavevectors, on a superlattice that is at least 14 Å across.", "The LO–TO splitting is from Born charges and ε∞ found by perturbation theory in our DFT code with r²SCAN.", "The zone's boundary is listed only where a wave doubles the cell.", "The dispersion's lines are in the reciprocal axes of the conventional cell, and run from Γ up to the wave that doubles the primitive cell. A point with * is interpolated, which is least sure for the lowest branches, and can make a real mode imaginary. At ζ = 0 the longitudinal modes have their shift for that direction.", "A negative frequency is an imaginary one.", "The vibrations are calculated without spin–orbit coupling, which can shift them with such heavy atoms.", "The remaining notes are on the crystal's structure and ground state.", "The gap in r²SCAN is typically 20 to 30% too narrow, by our tests."], "caution": "Some of these results are doubtful; see the notes after them.", "structure": {"cell": {"a": 8.559}, "sites": [["Na", "2a", 0, 0, 0], ["Ba", "8c", 0.25, 0.25, 0.25], ["Bi", "6b", 0, 0.5, 0.5], ["O", "12d", 0.25, 0, 0.5], ["O", "12e", 0.2663, 0, 0]], "relaxed_in": "r²SCAN", "starting_structure": "a calculated one from the Materials Project"}, "values": {"has_imaginary_modes": true, "most_imaginary_frequency_cm-1": -106, "most_imaginary_at": "H", "highest_frequency_cm-1": 688, "optical_frequencies_at_gamma_cm-1": [-79, -79, -79, 42, 62, 62, 62, 76, 76, 80, 80, 80, 92, 92, 92, 114, 114, 114, 161, 161, 161, 169, 169, 169, 174, 174, 174, 186, 186, 186, 216, 216, 216, 258, 258, 258, 259, 259, 259, 283, 283, 283, 346, 346, 346, 523, 551, 551, 554, 554, 554, 647, 647, 647, 651, 682, 682], "frequencies_at_zone_boundary_cm-1": {"H": [-106, -106, -106, 51, 51, 51, 77, 77, 77, 79, 79, 79, 89, 89, 89, 93, 102, 102, 102, 130, 130, 148, 148, 148, 172, 172, 172, 193, 193, 193, 203, 203, 203, 218, 218, 218, 246, 246, 246, 247, 247, 247, 302, 302, 302, 349, 349, 349, 539, 539, 554, 554, 554, 634, 651, 651, 651, 658, 658, 688], "N": [-30, 34, 50, 53, 61, 62, 70, 73, 75, 75, 76, 79, 79, 85, 87, 88, 91, 93, 94, 101, 120, 123, 123, 138, 144, 147, 155, 172, 190, 202, 203, 215, 222, 226, 232, 233, 239, 247, 248, 252, 265, 278, 283, 288, 331, 337, 337, 349, 535, 539, 554, 567, 567, 571, 634, 649, 664, 673, 680, 682]}, "dispersion_cm-1": {"(ζ, 0, 0)": {"ζ = 0": [-79, -79, -79, 0, 0, 0, 42, 62, 62, 69, 76, 76, 80, 80, 80, 92, 92, 107, 114, 114, 124, 161, 161, 161, 169, 169, 169, 174, 174, 174, 186, 186, 208, 216, 216, 258, 258, 258, 259, 259, 259, 283, 283, 283, 328, 346, 346, 346, 523, 551, 551, 554, 554, 603, 647, 647, 651, 675, 682, 682], "ζ = 1/2*": [-92, 14, 14, 48, 53, 53, 62, 62, 77, 78, 81, 81, 83, 84, 84, 90, 93, 93, 93, 112, 112, 126, 133, 143, 160, 170, 170, 189, 190, 190, 194, 194, 220, 220, 223, 240, 249, 249, 249, 253, 263, 263, 292, 292, 324, 339, 346, 346, 531, 550, 554, 554, 562, 587, 649, 649, 657, 668, 672, 687], "ζ = 1": [-106, -106, -106, 51, 51, 51, 77, 77, 77, 79, 79, 79, 89, 89, 89, 93, 102, 102, 102, 130, 130, 148, 148, 148, 172, 172, 172, 193, 193, 193, 203, 203, 203, 218, 218, 218, 246, 246, 246, 247, 247, 247, 302, 302, 302, 349, 349, 349, 539, 539, 554, 554, 554, 634, 651, 651, 651, 658, 658, 688]}, "(ζ, ζ, 0)": {"ζ = 0": [-79, -79, -79, 0, 0, 0, 42, 62, 62, 69, 76, 76, 80, 80, 80, 92, 92, 107, 114, 114, 124, 161, 161, 161, 169, 169, 169, 174, 174, 174, 186, 186, 208, 216, 216, 258, 258, 258, 259, 259, 259, 283, 283, 283, 328, 346, 346, 346, 523, 551, 551, 554, 554, 603, 647, 647, 651, 675, 682, 682], "ζ = 1/4*": [-67, -62, -39, 33, 40, 46, 61, 63, 67, 76, 77, 78, 81, 82, 85, 92, 98, 110, 112, 115, 122, 129, 130, 143, 151, 164, 167, 170, 189, 190, 193, 196, 216, 220, 223, 246, 251, 253, 255, 259, 271, 276, 280, 285, 332, 338, 342, 347, 527, 548, 554, 554, 560, 588, 642, 648, 658, 676, 680, 682], "ζ = 1/2": [-30, 34, 50, 53, 61, 62, 70, 73, 75, 75, 76, 79, 79, 85, 87, 88, 91, 93, 94, 101, 120, 123, 123, 138, 144, 147, 155, 172, 190, 202, 203, 215, 222, 226, 232, 233, 239, 247, 248, 252, 265, 278, 283, 288, 331, 337, 337, 349, 535, 539, 554, 567, 567, 571, 634, 649, 664, 673, 680, 682]}, "(ζ, ζ, ζ)": {"ζ = 0": [-79, -79, -79, 0, 0, 0, 42, 62, 62, 69, 76, 76, 80, 80, 80, 92, 92, 107, 114, 114, 124, 161, 161, 161, 169, 169, 169, 174, 174, 174, 186, 186, 208, 216, 216, 258, 258, 258, 259, 259, 259, 283, 283, 283, 328, 346, 346, 346, 523, 551, 551, 554, 554, 603, 647, 647, 651, 675, 682, 682], "ζ = 1/2*": [60, 60, 60, 61, 61, 61, 66, 66, 70, 81, 81, 81, 86, 86, 86, 88, 88, 88, 92, 92, 115, 127, 127, 127, 137, 151, 151, 151, 192, 192, 214, 214, 214, 235, 235, 235, 253, 253, 253, 256, 256, 277, 277, 277, 327, 344, 344, 344, 540, 540, 540, 570, 570, 570, 634, 634, 675, 675, 675, 684], "ζ = 1": [-106, -106, -106, 51, 51, 51, 77, 77, 77, 79, 79, 79, 89, 89, 89, 93, 102, 102, 102, 130, 130, 148, 148, 148, 172, 172, 172, 193, 193, 193, 203, 203, 203, 218, 218, 218, 246, 246, 246, 247, 247, 247, 302, 302, 302, 349, 349, 349, 539, 539, 554, 554, 554, 634, 651, 651, 651, 658, 658, 688]}}, "density_of_states": {"bin_width_cm-1": 40, "percent_of_modes": [2, 13, 17, 8, 8, 9, 10, 4, 6, 0, 0, 0, 0, 7, 3, 1, 7, 2], "percent_imaginary": 3.2}, "mean_frequency_cm-1": null, "zero_point_energy_meV_per_atom": null, "vibrational_entropy_J_per_K_mol_atoms": null, "isochoric_heat_capacity_J_per_K_mol_atoms": null}, "ground_state": {"method": "r²SCAN", "program": "our DFT code", "energy_above_hull_meV_per_atom": 0, "magnetic_order": "none"}, "notes_on_the_results": {"notes": ["There are imaginary modes at 3 of the 3 wavevectors that were calculated. The lowest calculated mode is 106i cm⁻¹ at H. It has 100% of its kinetic energy on O. O moves furthest. So the crystal would distort at 0 K, unless zero-point motion prevents it. Heat can make such a structure stable, which harmonic phonons can't show.", "The optical frequencies at Γ are without the shift of the longitudinal modes, which takes none above the highest.", "The sums over the modes don't count as values, since they need every mode to be real. With every imaginary mode, which is 3.2% of all, taken as a real one of the same size, the sums over the zone give a mean frequency of 252 cm⁻¹, a zero-point energy of 46.9 meV per atom, and at 298 K an entropy of 30.2 and a heat capacity of 21.3 J/(K·mol of atoms). The lowest gap in the spectrum runs from 349 to 523 cm⁻¹."]}, "run_times": {"this_property": ["Our DFT code, r²SCAN single point (20 atoms, 128 k-points): 17 s on 4 vCPUs (AMD EPYC).", "Our DFT code, r²SCAN single point, 19 runs: from 15 s (20 atoms, 128 k-points) to 49 s (40 atoms, 64 k-points) on 16 vCPUs (AMD EPYC), summing to 11 min.", "Our DFT code, r²SCAN DFPT permittivity and Born charges with their ground state (20 atoms, 5×5×5 k-mesh, further k-points of its own for the field's response): 38 s on 16 vCPUs (AMD EPYC).", "phonopy, phonon spectrum and thermal properties from given force constants (20 atoms): 2 s on 4 vCPUs (AMD EPYC).", "phonopy, phonon density of states from given force constants (20 atoms): 1 s on 4 vCPUs (AMD EPYC).", "phonopy, phonon dispersion from given force constants (20 atoms): 1 s on 4 vCPUs (AMD EPYC).", "Together these used 3.2 vCPU-hours."]}}